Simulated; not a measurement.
{"formula": "LiIrPt2", "space_group": "Cmmm", "property": "orbital make-up of the electronic states", "method": {"name": "r²SCAN, with Löwdin's projections of the states", "program": "our DFT code", "known_error": "In our tests on 61 crystals, our DFT code and VASP agreed within 0.05 eV on a centre and 1 point on a share nine times in ten, but another choice of orbitals often changes a share by 10 to 60% of itself, and typically moves a centre by 0.1 eV, or by 0.3 for an early metal's d and 0.7 for a metal's p."}, "notes": ["Our DFT code projects the states on free atoms' orbitals, made orthogonal by Löwdin's method, and our own script averages over energy, so counts and shares are approximate.", "A shell's centre is the mean energy of the middle 80% of its filled states, over all its element's atoms, and its marks are the means around their 10% and 90% points. Its count includes its share of the bonds, so a formally empty shell has one too.", "Energies are from the Fermi level, and states are counted down to −12 eV. A shell may have gaps between its marks, so its centre is a mean and needn't be a level. Weight in a distant band can pull a mark far out, and the centre too.", "Densities of states are of both spins, and are converged to about 5%, except beside narrow peaks and in dips. Those at the Fermi level are averaged over about 0.1 eV, so beside a steep edge they take in its tail.", "The rest of the states lies in shells that aren't named, such as most elements' outer s, or in no orbital, as between the atoms. Most metals' empty p shells aren't projected on, so their neighbours' counts and shares take in part of that weight.", "These states are calculated without spin–orbit coupling, which would split Ir 5d and Pt 5d."], "values": {"filled_shells": {"Ir 5d": {"electrons_per_atom": 7.9, "centre_eV": -3.18, "lower_mark_eV": -6.1, "upper_mark_eV": -0.7}, "Pt 5d": {"electrons_per_atom": 9.0, "centre_eV": -3.56, "lower_mark_eV": -6.0, "upper_mark_eV": -1.2}}, "states_at_the_fermi_level_per_eV_per_atom": 0.5, "mean_states_per_eV_per_atom_in_ranges_from_the_fermi_level": {"−1.5 to 0 eV": 0.85, "−0.3 to 0 eV": 0.53, "0 to 0.3 eV": 0.53, "0 to 1.5 eV": 0.48}, "shares_at_the_fermi_level_percent": {"Pt 5d": 46, "Ir 5d": 42, "the rest": 11}, "states_at_the_fermi_level_per_eV_per_atom_of_its_element": {"Ir 5d": 0.84, "Pt 5d": 0.46}}, "structure": {"cell": {"a": 5.433, "b": 7.651, "c": 2.703}, "sites": [["Li", "2a", 0, 0, 0], ["Ir", "2b", 0.5, 0, 0], ["Pt", "4f", 0.25, 0.25, 0.5]], "relaxed_in": "r²SCAN", "starting_structure": "a calculated one from the Alexandria database"}, "ground_state": {"method": "r²SCAN", "program": "our DFT code", "energy_above_hull_meV_per_atom": 0, "magnetic_order": "none"}, "notes_on_the_results": {"notes": ["Within 1.5 eV of the Fermi level the density of states, per eV and atom and averaged over about 0.1 eV, is highest (1.30) at −1.40 eV. Within 1.5 eV of the Fermi level it is lowest (0.31) at +1.45 eV."]}, "run_times": {"this_property": ["Our DFT code, r²SCAN single point with density of states (4 atoms, 832 k-points, 5,400-point k-mesh for the density of states): 15 s on 4 vCPUs (AMD EPYC)."]}}